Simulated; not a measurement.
{"formula": "Cu3Ag2Ga8", "space_group": "P2/m", "property": "plasma frequency and Fermi velocity", "method": {"name": "r²SCAN", "program": "The DFT code and BoltzTraP2 26.3.1", "known_error": "In our tests on 28 metals, its plasma frequencies missed the measured ones by 13% in the median and were mostly too high, most of all in the magnets Fe and FeSn, at 1.7 and 2.6 times the measured."}, "notes": ["BoltzTraP2 interpolated the bands from 2020 irreducible k-points. The sums over the Fermi surface are at 300 K, without spin–orbit coupling. The plasma frequency is Drude's, unscreened. All electrons are taken to have one mean free path λ, which isn't calculated. Correlations that make electrons heavier are left out."], "values": {"plasma_frequency_eV": 6.45, "rms_fermi_velocity_1e5_m_per_s": 9.48, "resistivity_times_mean_free_path_1e-16_ohm_m2": 11.8, "lowest_plasma_frequency_eV": 5.91, "highest_plasma_frequency_eV": 7.12, "resistivity_times_mean_free_path_along_best_axis_1e-16_ohm_m2": 9.74, "resistivity_times_mean_free_path_along_worst_axis_1e-16_ohm_m2": 14.1}, "structure": {"cell": {"a": 7.779, "b": 3.875, "c": 7.964, "beta": 116.58}, "sites": [["Cu", "1a", 0, 0, 0], ["Cu", "2n", 0.0414, 0.5, 0.7956], ["Ag", "2m", 0.471, 0, 0.6868], ["Ga", "2m", 0.1938, 0, 0.3467], ["Ga", "2m", 0.2925, 0, 0.9055], ["Ga", "2n", 0.1928, 0.5, 0.5802], ["Ga", "2n", 0.2661, 0.5, 0.1421]], "relaxed_in": "r²SCAN", "starting_structure": "a calculated one from the Alexandria database"}, "ground_state": {"method": "r²SCAN", "program": "dft", "energy_above_hull_meV_per_atom": 84, "magnetic_order": "none"}, "notes_on_the_results": {"notes": ["The plasma frequency is 7.12 eV along b, 6.26 at 18° from the normal to the ab plane and 5.91 at 18° from a, with a root mean square of 6.45. On their own k-mesh, these sums have 0.29 states per eV and atom at the Fermi level.", "The resistivity times λ is 9.74 × 10⁻¹⁶ Ω m² along b, 12.4 at 3° from [101] and 14.1 at 2° from [10−1], with a harmonic mean of 11.8."]}, "run_times": {"this_property": ["r²SCAN single point with band energies, 8 runs (13 atoms, 200 k-points): from 13 s (bands at 104 k-points) to 43 s (bands at 704 k-points) on 16 vCPUs, summing to 4.0 min.", "BoltzTraP2, band interpolation and Boltzmann transport, 4 runs (13 atoms, 8 bands): from 15 s (104 irreducible k-points) to 31 s (2,020 irreducible k-points) on 4 vCPUs (AMD EPYC), summing to 83 s.", "Together these used 70 vCPU-minutes."]}}